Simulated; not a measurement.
{"material": "amorphous Si₀.₈Al₀.₂O₁.₉ on monolayer WS₂", "family": "amorphous insulators on monolayer channels", "design": {"channel": "WS2", "host": "Si", "guest": "Al", "share": 0.2, "nitrogen": 0}, "what": "one periodic stack of amorphous Si₀.₈Al₀.₂O₁.₉ and monolayer WS₂, with two interfaces", "formula": "Al8W12H8O80S24Si32", "method": "A stack is periodic, with one perfect trigonal prismatic sheet of 12 formula units between the two faces of a film of the insulator. The film was melted and quenched alone by the learned potential PET-MAD, with every mass set to 25 u, and four hydrogens on each face, which extra anions balance (two H₂O in an oxide). Restraints kept it within 21 Å, the anions apart, and each hydrogen on an anion near its face. That potential, with D3's dispersion, laid the sheet on the film and set the stack's height. Then r²SCAN+rVV10 relaxed its atoms for up to about eight steps at Γ, and r²SCAN at one other k-point lined up the sheet and the film's middle by the potentials at their atoms. The insulator's edges are medians over 6 cells of the glass alone, which PET-MAD quenched and r²SCAN relaxed. They are from PBE0 with 1/ε∞ of exact exchange, in one snapshot of PET-MAD's zero-point and 300 K vibrations. The sheet is cut from the 2H crystal, as r²SCAN+rVV10 relaxes that. Its edges are the free sheet's in HSE06, each moved as spin–orbit coupling moves r²SCAN's. The code is our DFT code, but for the crystal, the spin–orbit shifts and the glass's ε∞, which are VASP's.", "check_against_measurements": {"summary": "This method failed its check, against 20 barriers for holes by photoemission on MoS₂ and WS₂ of one or more layers. A change of insulator was 1.31 eV off (root mean square), where 0.5 was allowed and predicting no change gives 1.28. The values were 1.0 eV off, and the worst, one each of TiO₂ and ZnO, 2.5 eV. Three changes of channel on silica were 0.95 eV off, against 0.57. Six conduction edges by internal photoemission were from 0.4 eV too low to 1.4 eV too high. These figures are from before hydrogen was tethered to the anions in the melt. The channel's gap, which the barrier for electrons subtracts, is unchecked, as are the density, the permittivity and the bonds.", "properties": {}}, "caveats": ["The barriers rest on the dipoles of the film's faces, which the potential and the assumed amount of hydrogen set, and the standard errors leave that out. The potential feels no long-range field, and nothing keeps a film unpolarised. So a stack's barriers are for the film's middle, between faces whose own can differ by 2 eV. An insulator that is grown on a sheet may meet it quite differently, and its screening of the sheet's gap isn't included.", "A stack has a gap if r²SCAN gives it over 0.3 eV at its one k-point. The others are averaged in, and the mean is unsound if they are the majority.", "By our own rule, a cell is partly crystallised if its cations' strongest Bragg peak is over half a perfect crystal's. Glassy ones have 0.15 to 0.4 of it, and some lie between.", "The hybrid's gaps of these glasses can miss those of real films by about 2 eV either way. Silica's is 9.9 eV against a measured 8.9 (Afanas'ev and Stesmans, 2000).", "The quick quench leaves defects in some films, such as molecules of water, or silicon with under four anions."], "against_photoemission": "This very pair wasn't compared. In the check's SiO₂ on monolayer WS₂, the barrier for holes is 0.97 eV above one group's measured value. In the check's SiO₂ on multilayer WS₂, the insulator's conduction edge over the channel's valence edge is 0.59 eV above one group's measured value, and the barrier for holes is 0.85 eV above one group's measured value. This design may miss by another amount.", "this_stack": {"electron_barrier_ev": 2.701, "hole_barrier_ev": 4.185, "r2scan_gap_at_one_k_point_ev": 2.486}, "mean_of_all_stacks": {"electron_barrier_ev": 2.526, "hole_barrier_ev": 4.361, "percent_with_a_gap": 93.75}, "partly_crystallised": false, "strongest_bragg_peak_of_the_cations": 0.211, "closest_pair_across_without_hydrogen": {"atoms": "S–O", "angstrom": 3.0}, "hydrogens_on_no_anion": 0, "oxygens_with_two_or_more_hydrogens": 0, "silicons_with_under_four_anions": 0, "quench_ps": 13.8, "structure_from_learned_potential": {"lattice_angstrom": [[10.97, 0.0, 0.0], [-5.485, 9.5, 0.0], [0.0, 0.0, 27.152]], "sites_fractional": [["W", 0.1827, 0.6807, 0.0628], ["S", 0.8484, 0.3461, 0.0061], ["S", 0.8511, 0.3485, 0.1211], ["W", 0.3484, 0.0129, 0.0636], ["S", 0.0157, 0.6806, 0.0057], ["S", 0.0167, 0.6803, 0.1208], ["W", 0.1831, 0.1802, 0.0629], ["S", 0.8492, 0.848, 0.0063], ["S", 0.8494, 0.8469, 0.1215], ["W", 0.3505, 0.5137, 0.0627], ["S", 0.015, 0.1796, 0.0059], ["S", 0.018, 0.1823, 0.1208], ["W", 0.5165, 0.8469, 0.0639], ["S", 0.1832, 0.5139, 0.0053], ["S", 0.1838, 0.5143, 0.1195], ["W", 0.5167, 0.3475, 0.0629], ["S", 0.1824, 0.0129, 0.0058], ["S", 0.1823, 0.0145, 0.1209], ["W", 0.6831, 0.6804, 0.0636], ["S", 0.3496, 0.3468, 0.005], ["S", 0.3504, 0.3469, 0.1195], ["W", 0.8498, 0.0137, 0.0642], ["S", 0.5175, 0.6819, 0.006], ["S", 0.515, 0.6789, 0.121], ["W", 0.6832, 0.1811, 0.0644], ["S", 0.3511, 0.8475, 0.006], ["S", 0.3485, 0.8457, 0.1209], ["W", 0.8492, 0.5138, 0.0634], ["S", 0.5162, 0.1793, 0.0067], ["S", 0.5151, 0.1808, 0.121], ["W", 0.0156, 0.8468, 0.0636], ["S", 0.6833, 0.5145, 0.0056], ["S", 0.6823, 0.5134, 0.1209], ["W", 0.0161, 0.3472, 0.063], ["S", 0.6839, 0.0155, 0.0077], ["S", 0.6828, 0.0137, 0.1218], ["Si", 0.5852, 0.8568, 0.6361], ["O", 0.3309, 0.3063, 0.724], ["O", 0.4502, 0.5216, 0.4332], ["O", 0.1129, 0.1522, 0.2657], ["O", 0.2045, 0.0113, 0.3177], ["O", 0.4233, 0.8632, 0.8477], ["O", 0.7062, 0.2337, 0.8095], ["Si", 0.1678, 0.9937, 0.4603], ["Si", 0.5325, 0.4906, 0.4776], ["Si", 0.4042, 0.9109, 0.6966], ["O", 0.1257, 0.7471, 0.3388], ["O", 0.9296, 0.9382, 0.3304], ["Si", 0.7064, 0.3124, 0.5543], ["O", 0.4292, 0.0968, 0.8139], ["O", 0.9608, 0.4842, 0.3048], ["O", 0.6319, 0.0052, 0.4034], ["O", 0.0321, 0.5138, 0.4861], ["O", 0.5829, 0.3777, 0.838], ["Si", 0.6471, 0.7483, 0.5418], ["Si", 0.9891, 0.18, 0.8084], ["O", 0.8652, 0.078, 0.4402], ["O", 0.8059, 0.7716, 0.5488], ["Si", 0.8339, 0.6179, 0.7108], ["O", 0.774, 0.1927, 0.6878], ["Si", 0.141, 0.8529, 0.7429], ["Si", 0.8435, 0.7961, 0.2946], ["O", 0.2442, 0.1555, 0.6457], ["O", 0.9218, 0.3991, 0.7528], ["Al", 0.0328, 0.3844, 0.3345], ["Si", 0.1223, 0.3596, 0.624], ["Si", 0.9239, 0.2878, 0.7143], ["O", 0.0506, 0.9507, 0.592], ["Si", 0.7897, 0.8638, 0.8116], ["O", 0.8735, 0.4991, 0.8341], ["O", 0.5827, 0.7524, 0.5951], ["Si", 0.6482, 0.1331, 0.6491], ["O", 0.2822, 0.4117, 0.6406], ["Al", 0.9526, 0.6183, 0.3403], ["O", 0.9606, 0.2966, 0.8353], ["O", 0.5383, 0.8619, 0.3177], ["O", 0.8085, 0.7268, 0.6765], ["O", 0.815, 0.734, 0.8386], ["O", 0.1271, 0.1178, 0.4527], ["O", 0.4553, 0.9154, 0.7532], ["O", 0.1489, 0.2137, 0.8109], ["O", 0.4339, 0.3267, 0.493], ["Al", 0.6737, 0.434, 0.629], ["Si", 0.5388, 0.7223, 0.2963], ["Al", 0.8027, 0.1631, 0.3978], ["Si", 0.8268, 0.873, 0.6961], ["O", 0.586, 0.2083, 0.5164], ["O", 0.9412, 0.0309, 0.5235], ["O", 0.976, 0.869, 0.2537], ["O", 0.5544, 0.2487, 0.4235], ["O", 0.5037, 0.6114, 0.3411], ["O", 0.9695, 0.0046, 0.6751], ["Si", 0.9624, 0.9015, 0.5415], ["O", 0.0497, 0.195, 0.6072], ["O", 0.4141, 0.6435, 0.2565], ["O", 0.1771, 0.4149, 0.299], ["Si", 0.3489, 0.3193, 0.6647], ["O", 0.4333, 0.8088, 0.6613], ["O", 0.5866, 0.1741, 0.8947], ["Si", 0.9808, 0.4666, 0.4297], ["Si", 0.0134, 0.3932, 0.5268], ["Si", 0.0801, 0.0752, 0.6302], ["O", 0.5074, 0.387, 0.6472], ["O", 0.9534, 0.1824, 0.7492], ["O", 0.7186, 0.4611, 0.5656], ["Si", 0.0664, 0.0032, 0.2921], ["Al", 0.7176, 0.4035, 0.4259], ["Si", 0.0034, 0.1352, 0.4777], ["O", 0.1086, 0.4441, 0.5762], ["O", 0.0895, 0.4635, 0.3928], ["O", 0.1541, 0.5704, 0.2328], ["O", 0.5467, 0.5901, 0.523], ["O", 0.3296, 0.0591, 0.4779], ["Al", 0.2216, 0.1746, 0.762], ["O", 0.9913, 0.7146, 0.7344], ["O", 0.6931, 0.7698, 0.2739], ["O", 0.8917, 0.22, 0.3447], ["O", 0.4986, 0.0713, 0.6764], ["O", 0.382, 0.9493, 0.3643], ["O", 0.828, 0.6554, 0.3182], ["O", 0.8243, 0.3133, 0.4331], ["O", 0.889, 0.0213, 0.8325], ["O", 0.8295, 0.8686, 0.7553], ["Al", 0.6983, 0.9138, 0.4461], ["O", 0.645, 0.0142, 0.6131], ["O", 0.8076, 0.4976, 0.6718], ["O", 0.6263, 0.805, 0.8222], ["O", 0.0575, 0.8813, 0.4999], ["O", 0.2679, 0.4053, 0.2108], ["O", 0.6893, 0.8796, 0.6813], ["Si", 0.5737, 0.2264, 0.8391], ["Si", 0.5295, 0.8113, 0.8667], ["O", 0.0519, 0.2935, 0.4935], ["O", 0.1518, 0.916, 0.409], ["Si", 0.8701, 0.3635, 0.8101], ["O", 0.6829, 0.5153, 0.4588], ["O", 0.7253, 0.5581, 0.756], ["Si", 0.5135, 0.6572, 0.3984], ["O", 0.4459, 0.6516, 0.8875], ["O", 0.0395, 0.3698, 0.6719], ["Si", 0.2563, 0.5079, 0.2511], ["O", 0.6744, 0.772, 0.4117], ["O", 0.6293, 0.9238, 0.908], ["O", 0.24, 0.8625, 0.6966], ["O", 0.8955, 0.5394, 0.401], ["O", 0.6476, 0.8646, 0.5055], ["O", 0.6615, 0.2573, 0.6128], ["O", 0.4282, 0.747, 0.403], ["O", 0.2129, 0.8392, 0.7942], ["Si", 0.4739, 0.2086, 0.4764], ["Si", 0.3816, 0.9306, 0.8029], ["Si", 0.4889, 0.8913, 0.3708], ["O", 0.8491, 0.3099, 0.5424], ["Si", 0.2172, 0.9055, 0.3569], ["O", 0.1446, 0.0002, 0.7491], ["Al", 0.7356, 0.5286, 0.817], ["H", 0.0135, 0.5244, 0.274], ["H", 0.1933, 0.6502, 0.211], ["H", 0.2124, 0.3054, 0.2174], ["H", 0.1405, 0.235, 0.2863], ["H", 0.3727, 0.6276, 0.9113], ["H", 0.9113, 0.7656, 0.8483], ["H", 0.6322, 0.0136, 0.9065], ["H", 0.5448, 0.1944, 0.9225]]}, "structure_after_r2scan": {"lattice_angstrom": [[10.97, 0.0, 0.0], [-5.485, 9.5, 0.0], [0.0, 0.0, 27.152]], "sites_fractional": [["W", 0.2731, 0.7621, 0.062], ["S", 0.9392, 0.4279, 0.0041], ["S", 0.9397, 0.428, 0.1199], ["W", 0.439, 0.0944, 0.0623], ["S", 0.1062, 0.7616, 0.0043], ["S", 0.1062, 0.7614, 0.1199], ["W", 0.2731, 0.2618, 0.0619], ["S", 0.9395, 0.9275, 0.004], ["S", 0.9396, 0.9286, 0.1198], ["W", 0.4406, 0.5949, 0.062], ["S", 0.1062, 0.2613, 0.0038], ["S", 0.1045, 0.26, 0.119], ["W", 0.6062, 0.9282, 0.062], ["S", 0.2731, 0.595, 0.0045], ["S", 0.2733, 0.5947, 0.1193], ["W", 0.6063, 0.429, 0.062], ["S", 0.2729, 0.0948, 0.0042], ["S", 0.2725, 0.0951, 0.12], ["W", 0.7732, 0.7616, 0.0622], ["S", 0.4399, 0.4284, 0.0039], ["S", 0.4402, 0.4283, 0.1197], ["W", 0.939, 0.0942, 0.0615], ["S", 0.6071, 0.762, 0.0044], ["S", 0.6065, 0.7616, 0.12], ["W", 0.7735, 0.2615, 0.0622], ["S", 0.4395, 0.9284, 0.0043], ["S", 0.4395, 0.928, 0.12], ["W", 0.9396, 0.5946, 0.062], ["S", 0.6064, 0.262, 0.005], ["S", 0.6063, 0.2618, 0.1198], ["W", 0.1062, 0.9283, 0.0621], ["S", 0.7733, 0.5952, 0.0042], ["S", 0.7731, 0.595, 0.12], ["W", 0.1055, 0.4275, 0.0618], ["S", 0.7725, 0.095, 0.0042], ["S", 0.7732, 0.0945, 0.1198], ["Si", 0.5567, 0.8321, 0.636], ["O", 0.307, 0.2823, 0.7234], ["O", 0.4238, 0.4948, 0.4335], ["O", 0.0834, 0.1233, 0.2666], ["O", 0.1766, 0.9837, 0.3191], ["O", 0.403, 0.8549, 0.8489], ["O", 0.6784, 0.2111, 0.8112], ["Si", 0.1401, 0.9664, 0.4613], ["Si", 0.5057, 0.4638, 0.4779], ["Si", 0.3793, 0.8904, 0.697], ["O", 0.0979, 0.7191, 0.3399], ["O", 0.9022, 0.9103, 0.332], ["Si", 0.6806, 0.2874, 0.5543], ["O", 0.4027, 0.0811, 0.8109], ["O", 0.935, 0.4571, 0.3043], ["O", 0.6049, 0.9783, 0.404], ["O", 0.0052, 0.4872, 0.4855], ["O", 0.5609, 0.3632, 0.837], ["Si", 0.6178, 0.7216, 0.5421], ["Si", 0.9698, 0.1615, 0.8084], ["O", 0.8383, 0.0514, 0.4405], ["O", 0.7768, 0.7458, 0.5496], ["Si", 0.811, 0.5972, 0.7102], ["O", 0.7506, 0.1658, 0.6875], ["Si", 0.116, 0.8333, 0.7435], ["Si", 0.816, 0.7693, 0.2957], ["O", 0.2171, 0.131, 0.6452], ["O", 0.8914, 0.3731, 0.7525], ["Al", 0.0067, 0.3567, 0.3338], ["Si", 0.0961, 0.3357, 0.6239], ["Si", 0.8994, 0.2642, 0.7144], ["O", 0.0207, 0.9252, 0.5931], ["Si", 0.7665, 0.8465, 0.8124], ["O", 0.8495, 0.4769, 0.8341], ["O", 0.5519, 0.7262, 0.595], ["Si", 0.6245, 0.109, 0.649], ["O", 0.2563, 0.387, 0.6401], ["Al", 0.9247, 0.5902, 0.3397], ["O", 0.9349, 0.2743, 0.835], ["O", 0.5115, 0.8361, 0.3188], ["O", 0.7853, 0.7064, 0.6763], ["O", 0.7881, 0.7125, 0.8384], ["O", 0.0996, 0.0904, 0.4533], ["O", 0.431, 0.8952, 0.7535], ["O", 0.1309, 0.1994, 0.8112], ["O", 0.407, 0.3001, 0.4936], ["Al", 0.6487, 0.4096, 0.6288], ["Si", 0.5118, 0.6967, 0.2969], ["Al", 0.7759, 0.1356, 0.398], ["Si", 0.7997, 0.8503, 0.6965], ["O", 0.5586, 0.182, 0.5172], ["O", 0.913, 0.0048, 0.524], ["O", 0.9489, 0.8416, 0.2552], ["O", 0.5268, 0.2214, 0.4241], ["O", 0.477, 0.5853, 0.3416], ["O", 0.9424, 0.9834, 0.6761], ["Si", 0.9337, 0.8754, 0.5425], ["O", 0.0221, 0.1708, 0.6074], ["O", 0.3866, 0.6197, 0.2574], ["O", 0.1511, 0.3865, 0.2987], ["Si", 0.3231, 0.2946, 0.6642], ["O", 0.4061, 0.7865, 0.6617], ["O", 0.5367, 0.1513, 0.8947], ["Si", 0.9536, 0.4393, 0.4291], ["Si", 0.987, 0.3677, 0.5265], ["Si", 0.0523, 0.0513, 0.6309], ["O", 0.4814, 0.3612, 0.6461], ["O", 0.933, 0.1621, 0.7493], ["O", 0.6923, 0.436, 0.5653], ["Si", 0.0387, 0.9759, 0.2934], ["Al", 0.6898, 0.3758, 0.4258], ["Si", 0.9758, 0.1083, 0.478], ["O", 0.0821, 0.4196, 0.5759], ["O", 0.0623, 0.4359, 0.3924], ["O", 0.1255, 0.5312, 0.23], ["O", 0.519, 0.5632, 0.5233], ["O", 0.3019, 0.0324, 0.479], ["Al", 0.2013, 0.154, 0.7632], ["O", 0.968, 0.6936, 0.7341], ["O", 0.6666, 0.7451, 0.2749], ["O", 0.8649, 0.1933, 0.345], ["O", 0.4753, 0.0502, 0.6763], ["O", 0.354, 0.9221, 0.3657], ["O", 0.7994, 0.6276, 0.3188], ["O", 0.7971, 0.2858, 0.4334], ["O", 0.8745, 0.0024, 0.8325], ["O", 0.7978, 0.8438, 0.7557], ["Al", 0.6715, 0.8871, 0.4463], ["O", 0.6182, 0.9895, 0.6126], ["O", 0.7835, 0.4764, 0.6711], ["O", 0.6071, 0.799, 0.8254], ["O", 0.0296, 0.8551, 0.5012], ["O", 0.261, 0.3805, 0.2133], ["O", 0.6617, 0.8548, 0.6807], ["Si", 0.5442, 0.2089, 0.8382], ["Si", 0.5165, 0.815, 0.8701], ["O", 0.0251, 0.267, 0.4936], ["O", 0.1237, 0.8872, 0.4104], ["Si", 0.8429, 0.3396, 0.8103], ["O", 0.6557, 0.4877, 0.4588], ["O", 0.7032, 0.5378, 0.7555], ["Si", 0.4871, 0.6309, 0.3988], ["O", 0.4411, 0.6617, 0.8958], ["O", 0.0145, 0.3478, 0.6719], ["Si", 0.2331, 0.4785, 0.2509], ["O", 0.6482, 0.7455, 0.4121], ["O", 0.6206, 0.9409, 0.9068], ["O", 0.216, 0.8454, 0.6971], ["O", 0.867, 0.5105, 0.4004], ["O", 0.6183, 0.837, 0.5054], ["O", 0.6397, 0.2345, 0.6131], ["O", 0.4015, 0.7202, 0.4039], ["O", 0.1891, 0.8201, 0.7944], ["Si", 0.4465, 0.1817, 0.477], ["Si", 0.3577, 0.914, 0.8028], ["Si", 0.4614, 0.8645, 0.3717], ["O", 0.8225, 0.2841, 0.5418], ["Si", 0.189, 0.8774, 0.3582], ["O", 0.1169, 0.9794, 0.7498], ["Al", 0.716, 0.5124, 0.8166], ["H", 0.9842, 0.4928, 0.2728], ["H", 0.1615, 0.6055, 0.2059], ["H", 0.1994, 0.28, 0.2165], ["H", 0.1156, 0.2091, 0.2859], ["H", 0.3698, 0.6393, 0.9204], ["H", 0.8671, 0.7441, 0.8606], ["H", 0.6086, 0.0229, 0.9058], ["H", 0.56, 0.2174, 0.9213]]}, "definitions": "The barrier for holes is the channel's valence edge less the insulator's, and that for electrons is the insulator's conduction edge less the channel's. By our own rule, the glass's valence edge passes over one filled level for every 20 anions, which in oxides usually puts it 0.2 to 0.7 eV under the highest, and with nitrogen can put it further. Its conduction edge passes over up to as many empty levels that are spread over fewer than ten atoms.", "run_times": ["r²SCAN and HSE06 on the channel in our DFT code, 2 runs (3 to 12 atoms): 22 to 28 s each on 16 vCPUs (AMD EPYC, Intel Xeon).", "melt, quench and vibrations of the glass with PET-MAD, 6 runs (116 atoms): 2,184 to 2,346 s each on 4 vCPUs (AMD EPYC).", "r²SCAN relaxation of the glass in our DFT code, 6 runs (116 atoms): 107 to 225 s each on 16 vCPUs (AMD EPYC, Intel Xeon).", "levels of the glass in our DFT code, once with HSE06 and twice with dielectric-dependent PBE0, 6 runs (116 atoms): 189 to 423 s each on 16 vCPUs (AMD EPYC).", "melt and quench of the film with PET-MAD, 16 runs (128 atoms): 1,757 to 4,243 s each on 4 vCPUs (AMD EPYC).", "relaxation of the sheet on the film with PET-MAD and D3, 16 runs (164 atoms): 246 to 964 s each on 4 vCPUs (AMD EPYC, Intel Xeon).", "r²SCAN+rVV10 relaxation of the stack in our DFT code, 16 runs (164 atoms): 51 to 255 s each on 16 vCPUs (AMD EPYC, Intel Xeon)."]}